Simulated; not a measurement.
{"formula": "CaAl4", "space_group": "I4/mmm", "property": "surface energy and work function", "of": {"face": "(1 0 1)", "terminations": ["Ca, with Al at 1.01 Å beneath it as cut", "Al, with Al at 0.55 Å and Al at 1.47 Å beneath it as cut"]}, "method": {"name": "r²SCAN on a slab", "program": "dft", "known_error": "In our r²SCAN tests, work functions were 0.2 eV too low on average and up to 0.7 (37 faces of 16 crystals), and five elements' mean surface energies within 21% of measurement; compounds' are untested."}, "notes": ["The surface stress is rough: in our test on one face of a metal, it went from 0.8 to 1.9 N/m with the mesh and the thickness.", "The cut breaks 30.7 Ca–Al (3.32 to 3.54 Å) and 15.4 Al–Al (2.65 to 3.07 Å) bonds per nm², for the two new faces together.", "The slab's two sides differ, so its energy and stress are their means, and any pair of numbers is in the order of the terminations.", "The slab is bare and stoichiometric. A learned potential (PET-OMat) chose its cut and starting positions, from which r²SCAN relaxed it, with its middle held. A reconstruction may have been missed, and no other thickness was tried."], "structure": {"cell": {"a": 4.335, "c": 11.195}, "sites": [["Ca", "2a", 0, 0, 0], ["Al", "4d", 0, 0.5, 0.25], ["Al", "4e", 0, 0, 0.3862]], "relaxed_in": "r²SCAN", "starting_structure": "a calculated one from the Materials Project", "slab": {"atoms": 20, "thickness_A": 16.2, "surface_cell": {"a": 4.33, "b": 6.38, "gamma": 109.9}}}, "values": {"mean_surface_energy_J_per_m2": 0.92, "work_function_eV": [2.56, 4.45], "mean_tensile_surface_stress_averaged_over_directions_N_per_m": 0.7, "outer_atoms_move_out_from_slab_middle_A": [{"Ca": -0.3}, {"Al": -0.23}]}, "ground_state": {"method": "r²SCAN", "program": "dft", "energy_above_hull_meV_per_atom": 0, "magnetic_order": "none"}, "notes_on_the_results": {"notes": ["Another cut of this face gives 0.85 J/m²."]}, "run_times": {"this_property": ["The learned potential PET-OMat, first guess at the structure, which DFT may not use (5 atoms): 15 s on 4 vCPUs (Intel Xeon).", "The learned potential PET-OMat, screening and relaxations of candidate slabs, 3 runs (at most 112 atoms): from 28 s (1 face) to 3.0 min (12 faces) on 16 vCPUs, summing to 4.2 min.", "r²SCAN relaxation in a fixed cell, 4 runs (cell with vacuum): from 21 s (20 atoms, 81 k-points, 4 steps) to 36 s (40 atoms, 27 k-points, 5 steps) on 16 vCPUs (AMD EPYC), summing to 1.8 min.", "r²SCAN single point, 6 runs: from 14 s (10 atoms, 1,105 k-points) to 38 s (40 atoms, 65 k-points, cell with vacuum) on 16 vCPUs (AMD EPYC), summing to 2.4 min.", "r²SCAN single point, 2 runs (5 atoms): 27 s (2,873 k-points) and 32 s (2,025 k-points) on 4 vCPUs (AMD EPYC).", "Together these used 2.3 vCPU-hours.", "These runs were for 4 cuts of its faces together."]}}